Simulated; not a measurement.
{"formula": "Bi2MgMnS4Cl2", "space_group": "C2/m", "property": "effective masses", "method": {"name": "r²SCAN without spin–orbit coupling or phonons, as the bare bands' conductivity masses, averaged over each edge's carriers at 300 K", "program": "The DFT code and BoltzTraP2 26.3.1", "known_error": "We have no test on magnets, whose masses depend strongly on the functional."}, "notes": ["A carrier's mass is the harmonic mean over directions.", "The distance to the next band is the least at one k-point, among the states within 0.1 eV of the edge.", "The masses are averaged over magnetic domains.", "Spin–orbit coupling on its heavy atoms can change the masses markedly.", "The moments are held in their order, which a real crystal may have lost at 300 K. Another order, even of nearly the same energy, can halve or double a heavy mass.", "The remaining notes are on the crystal's structure and ground state.", "A non-collinear magnetic order, of which none was calculated, may be lower.", "Without spin–orbit coupling, the gap in r²SCAN of a compound of Pb, Bi or Po can be far wider than the real one, as it is in PbTe and Bi₂Te₃.", "With spin–orbit coupling a gap in r²SCAN is usually too narrow, so it needn't be nearer the real one than the gap without.", "r²SCAN can choose the wrong magnetic order, or give one to a crystal that really has none."], "structure": {"cell": {"a": 12.51, "b": 3.866, "c": 9.458, "beta": 89.98}, "sites": [["Bi", "4i", 0.2819, 0, 0.7017], ["Mg", "2a", 0, 0, 0], ["Mn", "2c", 0, 0, 0.5], ["S", "4i", 0.0732, 0, 0.2537], ["S", "4i", 0.363, 0, 0.4479], ["Cl", "4i", 0.3728, 0, 0.061]], "relaxed_in": "r²SCAN", "starting_structure": "a calculated one from the Open Quantum Materials Database"}, "values": {"electron_mass_mₑ": 0.59, "electron_masses_by_direction_mₑ": {"along b": 0.28, "at 11° from [10−1]": 1.0, "at 5° from [101]": 1.9}, "electron_density_of_states_mass_mₑ": 0.73, "effective_density_of_conduction_states_at_300_K_per_cm3": 1.6e+19, "distance_to_the_next_conduction_band_of_its_spin_eV": 0.4, "hole_mass_mₑ": 0.92, "hole_masses_by_direction_mₑ": {"along a": 0.6, "along b": 0.68, "along c": 8.8}, "hole_density_of_states_mass_mₑ": 3.3, "effective_density_of_valence_states_at_300_K_per_cm3": 1.5e+20, "distance_to_the_next_valence_band_of_its_spin_eV": 0.19}, "ground_state": {"method": "r²SCAN", "program": "dft", "energy_above_hull_meV_per_atom": 4, "magnetic_order": "antiferromagnetic"}, "notes_on_the_results": {"notes": ["The magnetic cell is twice as large as the crystal's primitive cell. That folds the bands, so the next band can be the same one, brought from another wavevector."]}, "run_times": {"this_property": ["r²SCAN single point with band energies, 7 runs (20 atoms, 96 k-points, spin-polarised): from 18 s (bands at 1 k-point) to 2.6 min (bands at 320 k-points) on 16 vCPUs (Intel Xeon), summing to 9.6 min.", "BoltzTraP2, band interpolation and Boltzmann transport (20 atoms, 8 bands, 602 irreducible k-points): 22 s on 4 vCPUs (AMD EPYC).", "Together these used 2.6 vCPU-hours."]}}